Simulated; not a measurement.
{"fragment": "PH2", "formula": "PH2", "face": "δ-Ni₂Si(100)", "about": "Part of a network of reactions for the thermal atomic layer deposition of Ni2Si on itself. The slab was cut from the crystal at rev-vdW-DF2's lattice (a = 5.016, b = 3.715, c = 7.040 Å), and is 6.9 Å thick, with its lowest 44% of atoms held and Ni outermost. In rev-vdW-DF2 it had the lowest surface energy, by only 1 to 3%, of 57 endings of 9 low-index faces that aren't polar, each in its smallest cell, at chemical potentials midway between those of the film's equilibria with its two neighbouring solids. In rev-vdW-DF2's tests of this slab with Cl, CO and an adatom, a finer k-mesh than the energies' moved an energy of adsorption by up to 0.007 eV (0.5%), a wider cell (where the site was the same) by 0.009 eV (0.7%), and more held layers by 0.07 eV (5.0%), where the percentages are of those energies' mean size. The film is taken to be this form of the crystal, though it may grow in another, or be amorphous.", "method": "Plane-wave PAW DFT. rev-vdW-DF2 made the structures and vibrations, from starts that learned potentials proposed, and r²SCAN+rVV10, optB88-vdW and RPBE are single points on those structures. optB88-vdW is close kin to rev-vdW-DF2, so their agreement shows little, and RPBE has no dispersion, so it binds large fragments too weakly. A star marks what is adsorbed. Each fragment is alone in its cell on a clean face, where a film that grows is crowded and rough. Energies are electronic, with no zero-point energy unless they say so. The slab is Ni48Si24, with its lowest 32 atoms held, in a cell of 1.05 nm² by 22.5 Å, with a dipole correction. Its k-mesh is 2×2 shifted for structures and 3×3 for energies, which are extrapolated from a Gaussian smearing of 0.2 eV. Each energy had a search for lower electronic states. rev-vdW-DF2's also tested for a magnet, and the other methods have spin only where it found one. Free molecules and solids were relaxed in rev-vdW-DF2 too, in cells and meshes of their own, and each method has one cutoff for them and the slab. Atoms count as bonded within 1.22 times the sum of their covalent radii plus 0.1 Å, and hollows of different stacking aren't told apart. Wavenumbers are with the slab held still, so by the reduced mass the stretch of a bond to one of its atoms is too low, by up to about half where that atom is much the lighter.", "search": "The learned potential PET-MAD relaxed 32 starts, which were made by docking it at random sites. It then tried 16 changes to the lowest. Another learned potential relaxed 96 more starts. DFT relaxed 3 of the proposed structures.", "known_errors": ["Against 9 binding energies of H, O and small molecules on Ru, Rh and Ir, derived from measurements, the mean absolute error was 0.33 eV (29% of the mean size) in rev-vdW-DF2, 0.49 (43%) in r²SCAN+rVV10, 0.33 (29%) in optB88-vdW and 0.29 (25%) in RPBE. In rev-vdW-DF2, all of them were too strong. RPBE's error is mostly that of NH₃ and two alkanes, which it binds too weakly or not at all. In rev-vdW-DF2, 7 differences between them of over 0.2 eV (0.61 on average) were 25% off, and 100% had the right sign. So rev-vdW-DF2 missed our pass mark (0.2 eV and 25%, with differences under 50% off and 85% right in sign). Trends between faces are barely tested. No measured case had a halogen, a precursor or a large ligand, or was on Mo or a compound.", "A random 75 early fragments were searched again, about three times as hard and from another seed. In rev-vdW-DF2 that found a state over 0.1 eV lower (3% of a mean formation energy) in 6 of them, by at most 0.8 eV. The larger ones among them had had about 50 to 65 starts on PET-MAD, where later ones have 112."], "formation_energy_eV": {"reaction": "PH3(g) → PH2* + 0.5 H2(g)", "rev-vdW-DF2": -1.66, "r²SCAN+rVV10": -1.85, "optB88-vdW": -1.58, "RPBE": -1.17, "range": "0.68 eV, 43% of their mean size (0.27 eV without RPBE)", "signs": "agree"}, "in_rev-vdW-DF2": {"bonded": "P to 2 Ni and 1 Si", "bonds_to_the_slab_Å": {"P1–Ni(s)": [2.22, 2.22], "P1–Si(s)": [2.84]}, "own_bonds_Å": {"P1–H2": 1.43, "P1–H3": 1.42}, "bader_charge_e": -0.06, "bader_charges_e": {"P1": 0.83, "H2": -0.45, "H3": -0.44}, "work_function_eV": {"clean": 4.95, "with_it": 4.85}, "d_band_centre_of_the_bonded_atoms_when_clean_eV": -1.33, "largest_move_of_a_slab_atom_Å": 0.32, "wavenumbers_cm-1": "98 258 258 435 467 598 1055 2298 2322", "poses_and_their_eV_above_it_on_the_structures_mesh": [["P to 2 Ni and 1 Si", 0.0], ["P to 3 Ni; H to 1 Ni", 0.25], ["P to 2 Ni and 1 Si; H to 1 Ni", 0.43]], "structure_Å": "P1 0.00 0.00 1.47; H2 -0.80 -0.84 2.30; H3 0.70 0.73 2.47; Si(s) 1.05 1.10 -0.94; Ni(s) -1.12 1.29 0.06; Ni(s) 1.35 -1.05 0.06"}, "run_times": ["a search for a fragment's poses with the learned potential PET-MAD (75 atoms): 82 s on 16 vCPUs (AMD EPYC).", "relaxations with a learned potential, and not DFT (75 atoms): 18 s on one shared H100.", "rev-vdW-DF2 relaxation of a slab, 4 runs (72 to 75 atoms): 23 to 78 s each on 16 vCPUs (AMD EPYC).", "rev-vdW-DF2 single point on a slab, with a search for lower electronic states, 3 runs (72 to 75 atoms): 21 to 777 s each on 16 vCPUs (AMD EPYC, Intel Xeon).", "r²SCAN+rVV10 single point on a slab, with a search for lower electronic states, 2 runs (72 to 75 atoms): 89 to 120 s each on 16 vCPUs (AMD EPYC).", "optB88-vdW single point on a slab, with a search for lower electronic states, 2 runs (72 to 75 atoms): 32 to 48 s each on 16 vCPUs (AMD EPYC, Intel Xeon).", "RPBE single point on a slab, with a search for lower electronic states, 2 runs (72 to 75 atoms): 26 to 116 s each on 16 vCPUs (AMD EPYC, Intel Xeon).", "rev-vdW-DF2 force constants of an adsorbate by finite differences in the DFT code (75 atoms): 174 s on 16 vCPUs (AMD EPYC)."]}